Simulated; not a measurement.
{"formula": "WNiIr", "space_group": "Imm2", "property": "Bader charges", "method": {"name": "r²SCAN, with Bader's analysis of the density", "program": "our DFT code", "known_error": "In our tests on over 100 crystals, our DFT code's and VASP's mean charges of an element differed by 0.01 e in the median, and by about 0.3 e at most, in perchlorates, where our DFT code's match a calculation with all the electrons."}, "notes": ["A Bader charge is not an oxidation state: in a salt it's usually smaller, and in an alloy it also counts how the atoms share the space.", "Our own script averages the atoms' charges, and gives any maximum of the density on a bond between two like atoms of a non-metal or metalloid to those atoms.", "Electrons between the atoms, as in an electride, count as an atom's unless the density has a maximum there.", "The values leave out spin–orbit coupling."], "structure": {"cell": {"a": 2.731, "b": 3.714, "c": 7.995}, "sites": [["W", "2a", 0, 0, 0], ["Ni", "2a", 0, 0, 0.3355], ["Ir", "2a", 0, 0, 0.6702]], "relaxed_in": "r²SCAN", "starting_structure": "a calculated one from the Alexandria database"}, "values": {"mean_charges_e": {"W": 0.95, "Ni": -0.1, "Ir": -0.85}, "mean_basin_volumes_Å3": {"W": 13.1, "Ni": 10.8, "Ir": 16.6}}, "ground_state": {"method": "r²SCAN", "program": "our DFT code", "energy_above_hull_meV_per_atom": 45, "magnetic_order": "none"}, "run_times": {"this_property": ["Our DFT code, r²SCAN single point with Bader charges (3 atoms, 5,184 k-points): 34 s on 4 vCPUs (AMD EPYC)."]}}